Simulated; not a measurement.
{"material": "amorphous SiO₂/largely crystalline HfO₂ with an oxide layer of 50% Ta and 50% W, at 3.6×10¹⁴ cations/cm²", "family": "thinner and thicker dipole layers between amorphous silica and largely crystalline hafnia", "design": {"dopant": "W", "codopant": "Ta", "share": 50, "cations": 4}, "added_cations_1e14_per_cm2": {"Ta": 1.81, "W": 1.81}, "method": "Learned potentials made this structure. NEP89 quenched the two films, and PET-MAD relaxed them, and then, with every mass set to 25 u, melted the middle of the stack at 5000 K, held it at 3200 K for 4.5 ps, cooled it to 1400 K in 9 ps and then to 100 K, and relaxed it. r²SCAN in our DFT code at 500 eV (PAW, Γ point, dipole correction) then relaxed it for up to 12 steps, towards 0.12 eV/Å. Atoms tagged 0 stayed where the potentials put them, and those tagged 2 moved as one body. The undoped stacks' and crystalline oxides' values were calculated beforehand in our DFT code, with the same PAW files. A threshold shift is the vacuum step of a blank, which is the same stack with a layer of HfO₂, less this stack's. The blank's layer has as many cations as this one. What HSE06 adds to the blank is taken from a blank with eight. No cell was tested for whether bonds still join the silica to the hafnia.", "check_against_measurements": {"summary": "At these doses this method failed its check, on La, Al and Y. With 4 cations their shifts from the blank were 0.165 V off (root mean square), where predicting no shift gives 0.166, and with 12 they were 0.37 V off, against 0.29. From the stack with no layer, which wasn't the check's zero, they were 0.05 and 0.20 V off. At both doses the three came out in the measured order, and differences between them were 0.04 and 0.31 V off, against 0.26 and 0.47 for predicting none. The measured values were interpolated or scaled from other doses. The other elements, and the gap, thickness and energy, are unchecked.", "properties": {}}, "limits": "There is no silicon channel, gate metal or fixed charge, and the layer was put at the interface by hand. The potentials have no explicit long-range electrostatics. PET-MAD's energies favour large dipoles more than r²SCAN's do, so it probably exaggerates differences between layers. The slab's free faces can set its gap. The melt's height is fixed by an assumed volume for each oxide, which the added thickness mostly repeats.", "zero_of_the_shifts": "The blank only adds HfO₂ to HfO₂, which should shift nothing, yet its vacuum step lies 0.21 ± 0.05 V from that of the stack with no layer, for an unknown cause. So the zero of these shifts is unsure by about that much, and those from the blank were mostly more negative than the measured ones. This layer's mean shift is negative from the blank and positive from the stack with no layer, so the calculation doesn't show which way it moves a threshold.", "cells": 126, "threshold_shift_V": {"mean": -0.165, "standard_error": 0.078}, "added_thickness_angstrom": {"mean": 2.025, "standard_error": 0.027}, "slab_gap_r2SCAN_plus_HSE06_opening_eV": {"mean": 4.103, "standard_error": 0.054}, "energy_per_cation_from_crystalline_oxide_eV": {"mean": 0.239, "standard_error": 0.067}, "single_cells_shifts_V": [-0.08, -1.04, -2.18, 1.27, 0.68, -0.16, -0.54, 0.31, -1.44, -0.3, -0.9, -0.36, 1.39, -1.66, -0.7, -0.36, 0.63, 1.07, -0.91, 0.06, -0.88, 0.24, -0.01, -0.99, -0.49, -0.4, 0.49, -0.7, -0.55, -0.15, 1.08, -0.24, -0.1, 1.72, 0.17, -1.03, 0.51, -1.06, -1.28, -0.03, -0.42, -0.42, -0.09, 0.71, -0.38, -0.69, 0.83, -1.52, 1.55, -0.64, -0.45, 1.45, 0.84, 0.65, -0.83, -0.79, 0.28, -0.5, -0.03, 0.41, -0.92, -0.42, 0.51, 0.85, -3.11, 1.26, 0.48, 0.77, 0.34, -2.07, 0.22, 0.42, -0.61, 0.09, 0.07, 1.16, 0.81, -0.25, -0.92, -1.5, -0.48, -0.45, -0.31, 0.01, 0.66, -0.33, -0.49, -0.47, 0.28, -2.14, -0.16, 0.68, -1.2, 0.54, -0.72, -0.39, -0.5, -0.57, -0.17, -0.8, 0.03, 0.71, 0.64, -0.14, 1.12, 1.36, -0.92, -0.24, -2.39, -1.45, -0.31, -0.54, -0.14, 2.17, -0.87, -0.14, 0.31, -0.33, -0.08, -1.15, -0.7, -0.01, -0.52, 0.14, 1.11, 0.32], "report": "Means over 126 cells, each ± its standard error. Learned potentials melted, quenched and relaxed them, and r²SCAN relaxed their middles further.\nLeft out: 2 because the gap was under 0.2 eV.\nThreshold shift from the blank: −0.17 ± 0.08 V. Single cells scatter by 0.88 V, with quartiles of −0.68, −0.20 and +0.42 V.\nThat is a dipole of −0.12 ± 0.06 D for each added cation, counted positive where the hafnia's side is positive.\nFrom the stack with no layer, the shift would be +0.05 ± 0.08 V. At this dose that zero came nearer the measurements, on the three elements that were compared. The two zeros give opposite signs here.\nFormal ionic charges on the same atoms, with no electronic screening, would give −0.12 ± 0.32 V from the blank.\nIn 4 of the cells, HSE06 at fixed atoms moves the shift by −0.03 ± 0.02 V. That isn't included.\nMeasured with Ta alone, in other stacks: about +0.1 V from a cap of unknown dose (Sato et al., VLSI Symposium 2008).\nNo measured shift was compared for W.\nTa: effective coordination number 4.9, with Ta–O bonds of 1.93 Å. Of its oxygens, 23% also bind Si and 67% Hf. Its depths have a standard deviation of 1.6 Å.\nW: effective coordination number 4.5, with W–O bonds of 1.83 Å. Of its oxygens, 20% also bind Si and 61% Hf. Its depths have a standard deviation of 1.5 Å.\nAgainst the stack with no layer, Si–O–Si bridges change by −0.0 ± 0.2 a cell, and oxygens on just one Si by +0.1 ± 0.4. Against the blank, whose HfO₂ itself opens about two bridges, they change by +1.5 ± 0.2 and −3.0 ± 0.3.\nThickness added to the stack with no layer: +2.02 ± 0.03 Å. The melt was held 1.83 Å taller, by an assumed 50.5 Å³ for each added cation with its oxygen, so this thickness mostly repeats an input.\nGap of the whole slab: 4.10 ± 0.05 eV, against 5.13 in the blank. It is r²SCAN's mean of 3.03 eV, plus the 1.08 eV that HSE06 adds in 4 of the cells.\nIn r²SCAN the highest filled state lies 95% on O, with 42% in the two unmelted outer layers. In r²SCAN the lowest empty state lies 49% on W, 39% on O, 6% on Hf, with 3% in the two unmelted outer layers. A state's shares are as our DFT code divides it among the atoms, and another division would give other shares.\nEnergy to take in a cation from Ta₂O₅ (space group 15, relaxed in r²SCAN in VASP) and WO₃ (space group 14, relaxed in r²SCAN in VASP): +0.24 ± 0.07 eV. It includes what the fast quench leaves in the glass.\nThe blank's layer has as many cations as this one. What HSE06 adds to the blank is taken from a blank with eight. No cell was tested for whether bonds still join the silica to the hafnia.\nr²SCAN's root mean square force on the melted atoms was 0.18 eV/Å before it relaxed them. The largest force left in a cell has a median of 0.10 eV/Å, and is at most 8.12.", "run_times": ["melt and quench of 2 cells with the learned potential PET-MAD, 64 runs (159 atoms): 2,509 to 5,052 s each on 4 vCPUs (AMD EPYC, Intel Xeon).", "r²SCAN relaxation in our DFT code, 128 runs (159 atoms): 104 to 680 s each on 16 vCPUs (AMD EPYC, Intel Xeon).", "HSE06 single point in our DFT code, 4 runs (159 atoms): 399 to 726 s each on 16 vCPUs (AMD EPYC)."]}